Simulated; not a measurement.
{"formula": "ZrMo", "space_group": "Imma", "property": "electric field gradients and quadrupole couplings", "method": {"name": "r²SCAN", "program": "dft", "known_error": "In our tests on 74 crystals, 83 quadrupole couplings of various elements lay typically 10% from the measured ones, and within 25% four times in five, though small ones can be far off."}, "notes": ["The gradients are for atoms at rest. Vzz is the tensor's principal value of largest size. A coupling is the size of eQVzz/h, for the isotope's tabulated quadrupole moment Q (Stone, IAEA, INDC(NDS)-0833, 2021)."], "caution": "Some of these results are doubtful; see the notes after them.", "values": {"sites": {"Zr": {"Vzz_1e21_V_per_m2": -3.03, "asymmetry": 0.51, "isotope": "91Zr", "quadrupole_coupling_size_MHz": 12.9, "highest_NQR_line_MHz": 3.7}, "Mo": {"Vzz_1e21_V_per_m2": 3.07, "asymmetry": 0.45, "Vzz_axis": "along b", "isotope": "95Mo", "quadrupole_coupling_size_MHz": 1.63, "highest_NQR_line_MHz": 0.473}}}, "structure": {"cell": {"a": 3.318, "b": 4.739, "c": 9.594}, "sites": [["Zr", "4e", 0, 0.25, 0.1153], ["Mo", "4e", 0, 0.25, 0.6451]], "relaxed_in": "r²SCAN", "starting_structure": "a calculated one from the Alexandria database"}, "ground_state": {"method": "r²SCAN", "program": "dft", "energy_above_hull_meV_per_atom": 84, "magnetic_order": "none"}, "notes_on_the_results": {"notes": ["By Löwdin's projections, Mo's d orbitals hold 5.42 electrons, and dxy + dx²−y² − (dxz + dyz)/2 − dz² is −0.10, with z along the axis of Vzz. These counts move charge from anions to cations, so they compare only between sites with like neighbours, and to about 0.03 electron. A positive imbalance makes Vzz more positive, but uneven p orbitals, which aren't counted, often outweigh it.", "At Zr, a coarser mesh of k-points may change the gradient by up to a quarter, or by 0.04 × 10²¹ V/m² where it is small."]}, "run_times": {"this_property": ["r²SCAN single point with electric field gradients, 2 runs (4 atoms): 9 s (5,184 k-points) and 28 s (13,824 k-points) on 16 vCPUs (AMD EPYC).", "r²SCAN single point (4 atoms, 2,880 k-points): 25 s on 4 vCPUs (AMD EPYC).", "Together these used 12 vCPU-minutes."]}}